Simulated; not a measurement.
{"formula": "KLaTe2", "space_group": "R-3m", "property": "refractive index and optical absorption", "method": {"name": "r²SCAN+rVV10 by independent particles, moved to HSE06's gap, without excitons, local fields, phonons or spin–orbit coupling", "program": "dft", "known_error": "In our tests on 54 crystals with direct gaps over 1.2 eV, it missed the refractive index measured below the gap by 3% on average, while Abbe numbers were about a quarter too high, and absorption near the edge was often only half the measured."}, "notes": ["r²SCAN+rVV10 misplaces the f levels of La, so the transitions from or to them are unreliable.", "The onsets share the error of HSE06's gap. In our tests on 150 semiconductors to which it gave 1 to 4 eV, HSE06 missed the measured gap by 0.3 eV on average, and was up to about 1 eV too narrow in ionic ones.", "Coordinates of k are in the reciprocal axes of the conventional cell.", "The remaining notes are on the crystal's structure and ground state.", "The gap in r²SCAN+rVV10 is typically 20 to 30% too narrow, by our tests.", "With spin–orbit coupling a gap in r²SCAN+rVV10 is usually too narrow, so it needn't be nearer the real one than the gap without."], "caution": "Some of these results are doubtful; see the notes after them.", "structure": {"cell": {"a": 4.686, "c": 24.219}, "sites": [["K", "3a", 0, 0, 0], ["La", "3b", 0, 0, 0.5], ["Te", "6c", 0, 0, 0.2402]], "relaxed_in": "r²SCAN+rVV10", "starting_structure": "a measured one from the Crystallography Open Database"}, "values": {"refractive_index_at_long_wavelengths": 2.43, "electronic_permittivity": 5.91, "refractive_index_at_589_nm": 2.71, "refractive_index_at_589_nm_by_polarisation": {"across c": 2.79, "along c": 2.53}, "birefringence_at_long_wavelengths": 0.156, "birefringence_at_589_nm": 0.253, "abbe_number": null, "onset_of_direct_absorption_at_1_per_μm_eV": 2.81, "onset_above_band_gap_eV": 0.61, "onset_of_direct_absorption_at_10_per_μm_eV": 2.91, "direct_absorption_at_589_nm_per_μm": 0, "efficiency_of_an_ideal_solar_cell_0.5_μm_thick_by_direct_absorption_percent": 5.2}, "ground_state": {"method": "r²SCAN+rVV10", "program": "dft", "energy_above_hull_meV_per_atom": 0, "magnetic_order": "none"}, "notes_on_the_results": {"notes": ["Every transition is moved up by 0.38 eV, which makes the least direct gap 2.81 eV, as in HSE06. The band gap in HSE06 is 2.20 eV, and without phonons nothing is absorbed between the two.", "The transition across r²SCAN+rVV10's least direct gap, at the zone-boundary point k = (0, 0.5, 1), is allowed: its Kane energy 2|p|²/m is 1.83 eV, as a mean over polarisations (2.7 across c and 0.00 along c). Another strong transition lies only 0.10 eV higher, and isn't counted.", "The polarisations' onsets lie close together: their spread, from where one reaches 1 per μm to where all do, is 0.07 eV.", "Up to 10 eV, the mean ε₂, smoothed, has peaks of 8.9 at 3.3 eV, 6.9 at 3.7 eV and 9.0 at 5.7 eV.", "The mean index rises by 0.3273 from 656 to 486 nm, for an Abbe number of 5.2, which doesn't count, since with phonons the crystal would absorb some of that light across its indirect gap.", "Sunlight (AM1.5G) offers 10.6 mA/cm² above the band gap of 2.20 eV, of which a film 500 nm thick on a mirror, with no reflection at its front, absorbs 3.0 by direct transitions. With only the radiative loss of a perfect absorber with that gap, a film's efficiency would be 5.2%. With so indirect a gap a real film also absorbs with a phonon's help, as silicon does, and could be far more efficient.", "Spin–orbit coupling, which is left out, narrows the least direct gap by 0.24 eV, and may move the onsets by as much."]}, "run_times": {"this_property": ["HSE06 single point with band energies (4 atoms, 64 k-points, bands at 2 k-points): 11 s on 16 vCPUs (Intel Xeon).", "r²SCAN+rVV10 single point with independent-particle optics, 2 runs (4 atoms, 108 k-points): 10 s (1 k-point for the optics, 22 empty bands) and 2.0 min (39 empty bands) on 4 vCPUs (AMD EPYC).", "Together these used 12 vCPU-minutes."]}}